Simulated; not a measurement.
{"formula": "AgRhSe2", "space_group": "C2/m", "property": "Bader charges", "method": {"name": "r²SCAN, with Bader's analysis of the density", "program": "our DFT code", "known_error": "In our tests on over 100 crystals, our DFT code's and VASP's mean charges of an element differed by 0.01 e in the median, and by about 0.3 e at most, in perchlorates, where our DFT code's match a calculation with all the electrons."}, "notes": ["Sites are numbered by element in the order of the structure's list, and are given only where an element's atoms differ by 0.05 e or more.", "A Bader charge is not an oxidation state: in a salt it's usually smaller, and in an alloy it also counts how the atoms share the space.", "Our own script averages the atoms' charges, and gives any maximum of the density on a bond between two like atoms of a non-metal or metalloid to those atoms.", "The remaining notes are on the crystal's structure and ground state.", "r²SCAN puts Cu's and Ag's filled d levels too high, so such a compound's gap is typically 0.6 to 1.1 eV too narrow, and can close."], "structure": {"cell": {"a": 13.888, "b": 3.734, "c": 6.476, "beta": 98.09}, "sites": [["Ag", "4i", 0.0191, 0, 0.2702], ["Rh", "4i", 0.2478, 0, 0.2482], ["Se", "4i", 0.16, 0, 0.8828], ["Se", "4i", 0.3451, 0, 0.6007]], "relaxed_in": "r²SCAN", "starting_structure": "a calculated one from the Alexandria database"}, "values": {"mean_charges_e": {"Ag": 0.33, "Rh": 0.36, "Se": -0.35}, "charges_of_unlike_sites_e": {"Se1": -0.31, "Se2": -0.39}, "mean_basin_volumes_Å3": {"Ag": 22.8, "Rh": 15.3, "Se": 22.5}}, "ground_state": {"method": "r²SCAN", "program": "our DFT code", "energy_above_hull_meV_per_atom": 37, "magnetic_order": "none"}, "run_times": {"this_property": ["Our DFT code, r²SCAN single point with Bader charges (8 atoms, 240 k-points): 36 s on 4 vCPUs (Intel Xeon)."]}}